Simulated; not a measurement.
{"material": "amorphous SiO₂/largely crystalline HfO₂ with an oxide layer of 50% Pm and 50% Zr, at 3.6×10¹⁴ cations/cm²", "family": "thinner and thicker dipole layers between amorphous silica and largely crystalline hafnia", "design": {"dopant": "Pm", "codopant": "Zr", "share": 50, "cations": 4}, "added_cations_1e14_per_cm2": {"Pm": 1.81, "Zr": 1.81}, "method": "Learned potentials made this structure. NEP89 quenched the two films, and PET-MAD relaxed them, and then, with every mass set to 25 u, melted the middle of the stack at 5000 K, held it at 3200 K for 4.5 ps, cooled it to 1400 K in 9 ps and then to 100 K, and relaxed it. r²SCAN in our DFT code at 500 eV (PAW, Γ point, dipole correction) then relaxed it for up to 12 steps, towards 0.12 eV/Å. Atoms tagged 0 stayed where the potentials put them, and those tagged 2 moved as one body. The undoped stacks' and crystalline oxides' values were calculated beforehand in our DFT code, with the same PAW files. A threshold shift is the vacuum step of a blank, which is the same stack with a layer of HfO₂, less this stack's. The learned potential is poor for open 4f shells, so it melted La in place of Pm, and only the DFT relaxation tells the two apart. There Pm is trivalent, with its 4f electrons held in the core, so their levels are left out of the gap. The blank's layer has as many cations as this one. What HSE06 adds to the blank is taken from a blank with eight. No cell was tested for whether bonds still join the silica to the hafnia.", "check_against_measurements": "At this dose the method failed its check. With La, Al and Y, mean shifts from the blank were 0.165 V off, where predicting no shift gives 0.166, though the three came out in the measured order. From the stack with no layer, which wasn't the check's zero, they were 0.05 V off. The measured values were interpolated or scaled from other doses, and the other elements and quantities are unchecked at this one. No measured shift was compared for Pm. No measured shift was compared for Zr.", "limits": "There is no silicon channel, gate metal or fixed charge, and the layer was put at the interface by hand. The potentials have no explicit long-range electrostatics. PET-MAD's energies favour large dipoles more than r²SCAN's do, so it probably exaggerates differences between layers. The slab's free faces can set its gap. The melt's height is fixed by an assumed volume for each oxide, which the added thickness mostly repeats.", "note": "This is one small glass. Its step scatters from glass to glass by 0.6 to 1.2 V, depending on the layer, so only the mean of many is a prediction. A state's shares are as our DFT code divides it among the atoms, and another division would give other shares.", "caution": "Some of these results are doubtful; see the notes after them.", "zero_of_the_shifts": "The blank only adds HfO₂ to HfO₂, which should shift nothing, yet its vacuum step lies 0.21 ± 0.05 V from that of the stack with no layer, for an unknown cause. So the zero of these shifts is unsure by about that much, and those from the blank were mostly more negative than the measured ones.", "threshold_shift_of_all_cells_V": {"mean": -0.258, "standard_error": 0.069, "cells": 127, "mean_from_the_stack_with_no_layer": -0.045}, "r2SCAN": {"vacuum_step_hafnia_less_silica_eV": -1.612, "slab_gap_eV": 3.848, "highest_filled_state_shares": {"O": 0.95, "Si": 0.01, "Hf": 0.03, "Pm": 0.0, "Zr": 0.0}, "lowest_empty_state_shares": {"O": 0.43, "Si": 0.0, "Hf": 0.55, "Pm": 0.01, "Zr": 0.01}, "threshold_shift_V": -0.026, "largest_force_left_eV_per_angstrom": 0.103, "dopants": {"Pm": {"effective_coordination_number": 4.58, "oxygen_bond_angstrom": 2.332, "share_of_its_oxygens_on_Si": 0.64, "share_of_its_oxygens_on_Hf": 0.55}, "Zr": {"effective_coordination_number": 4.76, "oxygen_bond_angstrom": 2.028, "share_of_its_oxygens_on_Si": 0.33, "share_of_its_oxygens_on_Hf": 0.56}}, "Si_O_Si_bridges": 44, "oxygens_on_one_Si": 8, "O_O_bonds": 0}, "HSE06_on_that_structure": {"vacuum_step_hafnia_less_silica_eV": -1.71, "slab_gap_eV": 4.885}, "structure_from_the_learned_potentials": {"cell_angstrom": [10.5, 10.5, 28.0], "elements": "O O Si O Si O Si O O O O Si O Si O O Si O O O O O O Si O O O O Si O O O Si Si Si O O Si O O Si O Si O O Si Si O O Si O Si Si O Si Si O O O O O O O O O O O Si O O Si Si O O Hf Hf O O O Hf Hf O O O O Hf Hf O Hf O Hf Hf O O O O O O O Hf Hf O O O O O O O O O Hf Hf O O O Hf Hf O O Hf O Hf O O O O Hf O Hf Hf O Hf Hf O O O O O Hf O Hf O O O Pm O O O Zr O Pm O Zr O O", "tags": "00001100111011010101000000110000100001011011001110101111010001100100101011122122111212212221211121221111211112211212122221222111222112221212122111111111111", "positions_angstrom": [[2.664, 7.051, 7.49], [5.564, 3.476, 7.962], [6.219, 0.589, 6.992], [2.446, 10.055, 8.902], [4.401, 4.04, 11.773], [7.869, 9.851, 10.161], [6.163, 3.412, 6.461], [1.375, 8.033, 5.458], [3.355, 8.125, 13.329], [6.723, 6.564, 10.092], [0.236, 7.378, 12.344], [8.824, 4.387, 7.279], [5.093, 5.52, 11.992], [5.53, 1.284, 12.093], [7.292, 1.156, 8.104], [0.738, 5.397, 10.857], [5.41, 6.345, 5.968], [4.115, 6.956, 9.906], [6.736, 7.254, 5.659], [0.092, 10.124, 10.116], [0.376, 8.959, 7.709], [8.032, 5.595, 7.959], [9.531, 3.603, 8.52], [0.558, 3.048, 8.542], [3.46, 4.846, 8.54], [6.916, 9.828, 6.257], [4.869, 2.737, 12.595], [6.019, 1.311, 10.507], [0.179, 8.973, 6.111], [4.008, 6.889, 5.274], [3.392, 2.081, 8.562], [5.607, 4.732, 5.644], [1.276, 3.945, 11.313], [7.649, 8.38, 6.449], [3.836, 6.4, 8.418], [9.908, 4.815, 6.139], [5.872, 1.86, 5.995], [9.223, 10.456, 10.922], [5.21, 6.528, 7.566], [1.249, 7.84, 9.922], [10.208, 3.317, 14.07], [7.77, 8.082, 8.06], [5.37, 6.807, 10.947], [9.28, 6.938, 9.988], [9.162, 8.438, 5.812], [3.307, 0.58, 7.94], [7.945, 6.813, 9.051], [9.386, 9.986, 12.453], [0.51, 3.398, 12.608], [0.934, 4.253, 6.033], [9.526, 4.825, 14.093], [4.21, 3.451, 8.826], [7.388, 0.89, 9.739], [6.738, 0.978, 13.052], [1.047, 9.264, 9.146], [4.612, 9.111, 12.825], [0.987, 2.714, 5.412], [4.745, 3.602, 10.297], [1.383, 4.032, 7.563], [1.86, 5.415, 5.4], [4.829, 0.07, 7.688], [1.196, 2.982, 10.032], [8.748, 1.503, 10.49], [2.594, 0.757, 6.485], [7.766, 3.491, 6.48], [0.933, 3.505, 15.184], [0.278, 0.039, 5.604], [2.464, 6.873, 5.87], [5.462, 8.168, 11.785], [0.528, 1.597, 7.793], [0.205, 6.932, 10.769], [1.073, 1.298, 6.263], [4.963, 7.088, 19.098], [0.131, 5.197, 17.192], [8.983, 5.34, 18.535], [2.517, 8.741, 22.306], [1.046, 8.744, 20.912], [9.922, 1.772, 17.083], [9.017, 8.752, 20.705], [2.519, 1.739, 22.305], [8.506, 8.878, 18.698], [1.868, 8.977, 17.38], [7.665, 3.717, 18.449], [1.371, 10.492, 22.726], [10.166, 3.48, 19.039], [2.518, 5.237, 22.303], [10.435, 3.49, 21.19], [1.964, 1.404, 17.405], [7.772, 5.243, 22.29], [3.816, 6.99, 22.675], [5.181, 6.992, 21.2], [3.708, 1.867, 18.421], [3.815, 10.49, 22.68], [4.643, 2.226, 16.781], [8.204, 7.483, 13.931], [5.267, 5.254, 17.284], [9.018, 1.742, 20.708], [6.792, 3.916, 15.104], [1.05, 5.24, 20.907], [5.179, 10.491, 21.202], [3.85, 5.203, 18.649], [9.996, 9.874, 15.457], [2.497, 6.736, 18.525], [7.618, 0.077, 19.094], [3.763, 8.745, 20.719], [7.273, 1.672, 16.96], [10.182, 7.226, 18.731], [4.938, 3.424, 19.121], [2.732, 6.492, 15.737], [6.293, 8.743, 20.906], [5.182, 3.491, 21.199], [0.824, 3.265, 17.244], [8.022, 5.83, 16.741], [6.295, 1.74, 20.913], [2.513, 3.756, 18.23], [10.436, 6.992, 21.188], [3.571, 8.622, 18.589], [9.068, 6.995, 22.658], [6.625, 10.49, 22.724], [7.77, 8.743, 22.291], [9.021, 5.244, 20.704], [6.382, 7.078, 17.389], [1.371, 3.492, 22.726], [9.066, 10.494, 22.668], [3.767, 1.738, 20.719], [7.548, 8.665, 16.978], [0.55, 0.027, 17.031], [4.7, 8.388, 16.963], [7.773, 1.74, 22.295], [10.433, 10.494, 21.192], [3.815, 3.487, 22.675], [4.331, 7.706, 15.135], [8.503, 1.806, 18.565], [6.295, 5.243, 20.905], [6.626, 3.495, 22.72], [1.374, 6.989, 22.721], [4.302, 10.478, 18.934], [9.066, 3.493, 22.661], [1.064, 7.01, 17.12], [3.767, 5.238, 20.719], [6.21, 3.408, 16.917], [1.049, 1.743, 20.91], [6.627, 6.994, 22.719], [7.638, 6.945, 18.996], [1.491, 5.868, 13.901], [0.339, 7.32, 15.2], [5.954, 6.669, 15.25], [4.382, 0.085, 12.173], [9.779, 8.518, 13.84], [2.778, 4.272, 11.935], [7.713, 0.58, 14.957], [5.351, 9.262, 14.268], [7.755, 5.632, 14.794], [9.279, 2.083, 14.266], [10.173, 10.232, 18.787]]}, "structure_after_r2SCAN": {"cell_angstrom": [10.5, 10.5, 28.0], "elements": "O O Si O Si O Si O O O O Si O Si O O Si O O O O O O Si O O O O Si O O O Si Si Si O O Si O O Si O Si O O Si Si O O Si O Si Si O Si Si O O O O O O O O O O O Si O O Si Si O O Hf Hf O O O Hf Hf O O O O Hf Hf O Hf O Hf Hf O O O O O O O Hf Hf O O O O O O O O O Hf Hf O O O Hf Hf O O Hf O Hf O O O O Hf O Hf Hf O Hf Hf O O O O O Hf O Hf O O O Pm O O O Zr O Pm O Zr O O", "tags": "00001100111011010101000000110000100001011011001110101111010001100100101011122122111212212221211121221111211112211212122221222111222112221212122111111111111", "positions_angstrom": [[2.664, 7.051, 7.49], [5.564, 3.476, 7.962], [6.219, 0.589, 6.992], [2.446, 10.055, 8.902], [4.386, 4.068, 11.786], [7.882, 9.928, 10.186], [6.163, 3.412, 6.461], [1.375, 8.033, 5.458], [3.222, 8.106, 13.117], [6.72, 6.573, 10.096], [0.174, 7.448, 12.287], [8.824, 4.387, 7.279], [5.103, 5.542, 11.984], [5.471, 1.292, 12.049], [7.292, 1.156, 8.104], [0.801, 5.474, 10.806], [5.41, 6.345, 5.968], [4.101, 6.963, 9.902], [6.736, 7.254, 5.659], [0.088, 10.212, 10.067], [0.376, 8.959, 7.709], [8.032, 5.595, 7.959], [9.531, 3.603, 8.52], [0.558, 3.048, 8.542], [3.46, 4.846, 8.54], [6.916, 9.828, 6.257], [4.828, 2.742, 12.585], [6.011, 1.38, 10.482], [0.179, 8.973, 6.111], [4.008, 6.889, 5.274], [3.392, 2.081, 8.562], [5.607, 4.732, 5.644], [1.292, 4.016, 11.273], [7.649, 8.38, 6.449], [3.836, 6.4, 8.418], [9.908, 4.815, 6.139], [5.872, 1.86, 5.995], [9.242, 10.589, 10.881], [5.21, 6.528, 7.566], [1.238, 7.901, 9.916], [10.129, 3.531, 13.946], [7.77, 8.082, 8.06], [5.359, 6.828, 10.936], [9.274, 6.942, 9.964], [9.162, 8.438, 5.812], [3.307, 0.58, 7.94], [7.935, 6.811, 9.044], [9.453, 10.228, 12.428], [0.429, 3.488, 12.501], [0.934, 4.253, 6.033], [9.5, 5.06, 13.914], [4.21, 3.451, 8.826], [7.377, 0.947, 9.735], [6.646, 0.913, 13.021], [1.034, 9.308, 9.134], [4.458, 9.158, 12.668], [0.987, 2.714, 5.412], [4.701, 3.629, 10.307], [1.383, 4.032, 7.563], [1.86, 5.415, 5.4], [4.829, 0.07, 7.688], [1.221, 3.018, 10.019], [8.737, 1.611, 10.431], [2.594, 0.757, 6.485], [7.766, 3.491, 6.48], [0.874, 3.759, 15.027], [0.278, 0.039, 5.604], [2.464, 6.873, 5.87], [5.438, 8.207, 11.751], [0.528, 1.597, 7.793], [0.196, 6.978, 10.729], [1.073, 1.298, 6.263], [4.957, 7.366, 18.883], [0.077, 5.453, 17.012], [8.931, 5.618, 18.316], [2.494, 9.022, 22.084], [1.024, 9.025, 20.69], [9.9, 2.026, 16.91], [8.995, 9.034, 20.483], [2.496, 2.021, 22.083], [8.478, 9.16, 18.485], [1.837, 9.229, 17.184], [7.626, 3.997, 18.234], [1.349, 10.774, 22.504], [10.125, 3.747, 18.837], [2.496, 5.518, 22.081], [10.412, 3.772, 20.968], [1.943, 1.677, 17.209], [7.749, 5.524, 22.068], [3.794, 7.271, 22.453], [5.158, 7.273, 20.978], [3.69, 2.146, 18.193], [3.792, 10.772, 22.458], [4.594, 2.514, 16.547], [8.171, 7.749, 13.786], [5.236, 5.526, 17.061], [8.995, 2.023, 20.486], [6.714, 4.183, 14.866], [1.027, 5.521, 20.685], [5.156, 10.773, 20.98], [3.829, 5.48, 18.429], [9.904, 10.1, 15.36], [2.48, 7.016, 18.365], [7.597, 0.357, 18.878], [3.741, 9.027, 20.498], [7.249, 1.948, 16.737], [10.156, 7.483, 18.558], [4.921, 3.701, 18.896], [2.64, 6.553, 15.62], [6.271, 9.024, 20.684], [5.16, 3.772, 20.977], [0.794, 3.528, 17.088], [7.978, 6.09, 16.513], [6.273, 2.021, 20.691], [2.488, 4.029, 18.04], [10.414, 7.273, 20.966], [3.546, 8.896, 18.373], [9.046, 7.276, 22.436], [6.603, 10.771, 22.502], [7.748, 9.024, 22.069], [8.999, 5.525, 20.483], [6.355, 7.354, 17.157], [1.348, 3.773, 22.504], [9.044, 10.776, 22.446], [3.745, 2.02, 20.497], [7.486, 8.979, 16.766], [0.541, 0.291, 16.866], [4.612, 8.558, 16.737], [7.75, 2.022, 22.073], [10.41, 10.776, 20.97], [3.793, 3.768, 22.453], [4.206, 7.78, 14.961], [8.464, 2.098, 18.357], [6.273, 5.524, 20.683], [6.604, 3.776, 22.499], [1.351, 7.27, 22.499], [4.282, 10.753, 18.7], [9.043, 3.774, 22.439], [1.044, 7.243, 16.97], [3.745, 5.519, 20.497], [6.175, 3.677, 16.683], [1.027, 2.024, 20.688], [6.605, 7.275, 22.497], [7.611, 7.232, 18.766], [1.37, 6.004, 13.802], [0.343, 7.553, 15.067], [5.916, 6.895, 15.025], [4.278, 0.128, 11.985], [9.782, 8.712, 13.739], [2.763, 4.326, 11.97], [7.769, 0.762, 14.875], [5.053, 9.408, 14.155], [7.692, 5.876, 14.562], [9.166, 2.334, 14.18], [10.172, 10.491, 18.611]]}, "notes_on_the_results": {"known_limit": "Where our DFT code holds a lanthanide's 4f shell in the core, it uses pslibrary's PAW files with an added f projector. That projector was set by agreement with VASP, so a repeat in VASP isn't wholly independent. "}, "run_times": ["melt and quench of 2 cells with the learned potential PET-MAD, 64 runs (155 atoms): 2,363 to 4,359 s each on 4 vCPUs (AMD EPYC, Intel Xeon).", "r²SCAN relaxation in our DFT code, 127 runs (155 atoms): 109 to 729 s each on 16 vCPUs (AMD EPYC, Intel Xeon).", "HSE06 single point in our DFT code, 4 runs (155 atoms): 402 to 594 s each on 16 vCPUs (AMD EPYC)."]}